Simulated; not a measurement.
{"formula": "K3Mg(CO3)(PO4)", "space_group": "Pmmn", "property": "effective masses", "method": {"name": "r²SCAN without spin–orbit coupling or phonons, as the bare bands' conductivity masses, averaged over each edge's carriers at 300 K", "program": "The DFT code and BoltzTraP2 26.3.1", "known_error": "We have no test on bands as narrow as its holes', whose masses depend strongly on the functional, and whose real carriers often hop as small polarons, while in our tests the electrons' masses of 12 semiconductors were 8% off HSE06's."}, "notes": ["A carrier's mass is the harmonic mean over directions.", "The distance to the next band is the least at one k-point, among the states within 0.1 eV of the edge.", "Coordinates of k are in the reciprocal axes of the conventional cell.", "The remaining notes are on the crystal's structure and ground state.", "The gap in r²SCAN is typically 20 to 30% too narrow, by our tests."], "structure": {"origin_choice": 2, "cell": {"a": 5.606, "b": 6.785, "c": 9.388}, "sites": [["K", "2a", 0.25, 0.25, 0.0696], ["K", "4e", 0.25, 0.5111, 0.7068], ["Mg", "2b", 0.25, 0.75, 0.35], ["C", "2b", 0.25, 0.75, 0.0811], ["P", "2a", 0.25, 0.25, 0.421], ["O", "2b", 0.25, 0.75, 0.9448], ["O", "4e", 0.25, 0.0647, 0.3261], ["O", "4f", 0.0256, 0.25, 0.5161], ["O", "4f", 0.5529, 0.25, 0.8465]], "relaxed_in": "r²SCAN", "starting_structure": "a calculated one from the Materials Project"}, "values": {"electron_mass_mₑ": 0.6, "electron_masses_by_direction_mₑ": {"along b": 0.5, "along a": 0.62, "along c": 0.72}, "electron_density_of_states_mass_mₑ": 0.6, "effective_density_of_conduction_states_at_300_K_per_cm3": 1.2e+19, "conduction_bottom_at": "Γ", "distance_to_the_next_conduction_band_eV": 0.91, "hole_mass_mₑ": 7.5, "hole_masses_by_direction_mₑ": {"along a": 4.8, "along c": 6.9, "along b": 20}, "hole_density_of_states_mass_mₑ": 9.7, "effective_density_of_valence_states_at_300_K_per_cm3": 7.6e+20, "valence_top_at": "near k = (0, 0.25, 0)", "distance_to_the_next_valence_band_eV": 0.0}, "ground_state": {"method": "r²SCAN", "program": "dft", "energy_above_hull_meV_per_atom": 0, "magnetic_order": "none"}, "notes_on_the_results": {"notes": ["The valence band comes within 0.02 eV of its top at Γ too.", "The remaining notes are on the crystal's structure and ground state.", "The crystal's relaxation began in space group P2_1/m with 26 atoms in the primitive cell, and ended within 0.03 Å of the higher symmetry of space group Pmmn."]}, "run_times": {"this_property": ["r²SCAN single point with band energies, 5 runs (26 atoms, 36 k-points): from 10 s (bands at 52 k-points) to 49 s (bands at 320 k-points) on 16 vCPUs (Intel Xeon), summing to 3.0 min.", "r²SCAN single point with band energies (26 atoms, 36 k-points, bands at 1 k-point): 19 s on 4 vCPUs (Intel Xeon).", "BoltzTraP2, band interpolation and Boltzmann transport (26 atoms, 9 bands, 463 irreducible k-points): 7 s on 4 vCPUs (AMD EPYC).", "Together these used 49 vCPU-minutes."]}}